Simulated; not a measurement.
{"material": "monolayer WSSe (Se side down) on ZrSiTe", "family": "contacts to monolayer semiconductors", "design": {"channel": "Se-down-WSSe", "contact": "ZrSiTe", "face": null}, "system": "monolayer WSSe (Se side down) on ZrSiTe", "channel": "WSSe (Se side down)", "contact": "ZrSiTe", "contact_structure": "ZrSiS type", "contact_face": "(001)", "method": "One unstrained sheet on a slab of the contact, relaxed in r²SCAN+rVV10 by our DFT code, with 0.1 eV of Gaussian smearing, from a structure that the learned potential PET-MAD had chosen and relaxed. The free sheet's HSE06 band edges, with spin–orbit shifts from r²SCAN in VASP, are placed by the electrostatic potential at the sheet's innermost atoms. The values are the cells' weighted mean.", "check_against_measurements": {"summary": "Against published spectra of 18 monolayers on clean conductors (such as those of Bruix et al.), hole barriers were 0.20 eV off (root mean square, and 0.64 at worst), and the change from one channel to another 0.13 eV off, while three monolayer transistors' electron barriers (Xing et al. and Liu et al.) were 0.16 to 0.63 eV under the calculated ones. The change from one contact to another is much less sure: in those spectra it was 0.23 eV off, no better than predicting no change (0.20), and in devices, mostly of thicker flakes that were calculated as one sheet, it was 0.34 eV off against 0.42, a gain that rests on one laboratory's series, with only 5 of 14 large calculated changes measured at half their size or more. One more measured contact gave no result, as its relaxation didn't settle. A later comparison, with one spectrum each of MoSSe, WSSe, PtTe₂, phosphorene, arsenene and PbI₂ (such as that of Sakano et al.), was worse: their hole barriers were 0.38 eV off (0.73 for phosphorene), and a change of channel 0.41 eV, against 0.73 for predicting none. Beyond those, only the dichalcogenides of Mo and W, PtSe₂, InSe and GaSe were compared. The other properties, the metallic compounds and most of the other contacts weren't.", "properties": {"electron barrier": {"bar": "missed, with an error of 0.23 eV in a change of contact in spectra, against 0.20 for predicting no change, though it met the bar in devices and, over all the spectra, for a change of channel", "least_change_taken_as_resolved": "0.45 eV"}, "hole barrier": {"bar": "missed, with an error of 0.23 eV in a change of contact in spectra, against 0.20 for predicting no change, though it met the bar in devices and, over all the spectra, for a change of channel", "least_change_taken_as_resolved": "0.45 eV"}}, "failed": {"a barrier's change between two contacts, against spectra": "an error in a change of 0.23 eV, against a bar of 0.40 and 0.20 for predicting no change, though it beat that against devices"}}, "limits": "This is an ideal, clean and static contact to an undoped sheet, unlike a metal that is evaporated straight onto one. The free sheet's edges are moved rigidly, which leaves out the contact's screening of the gap and the mixing of their states. Barriers read from transistors can be far lower. Only pure Fe, Co and Ni have spin, and no charge density wave is looked for, though a contact's free top layer can relax into one. The sheet can shift one thin slab's work function by up to about 0.3 eV.", "notes": ["its edges are moved with the potential at its middle, so once carriers enter a band that lies on one side, the barriers can be off by about 0.3 eV"], "definitions": "The electron barrier is the sheet's conduction edge less the Fermi level, and the hole barrier the Fermi level less its valence edge. The spacing is between the two facing planes of atoms. The work of separation parts the two without letting either relax.", "free_sheet": {"structure": "Janus 2H", "lattice_A": [3.233, 3.233], "ionisation_energy_eV": 5.216, "electron_affinity_eV": 3.286}, "values": {"electron_barrier_eV": 1.605, "hole_barrier_eV": 0.325, "work_function_of_slab_underside_eV": 4.908, "vacuum_level_change_on_adding_sheet_eV": 0.709, "rigid_work_of_separation_J_per_m2": 0.29, "spacing_between_outer_planes_A": 3.612}, "cells": [{"contact_thickness": "1 layer", "contact_strains": [0.0194, -0.0191], "area_A2": 135.78, "weight": 1, "values": {"electron_barrier_eV": 1.605, "hole_barrier_eV": 0.325, "work_function_of_slab_underside_eV": 4.908, "vacuum_level_change_on_adding_sheet_eV": 0.709, "rigid_work_of_separation_J_per_m2": 0.29, "spacing_between_outer_planes_A": 3.612}, "largest_force_eV_per_A": 0.001, "structure_from_learned_potential": {"cell_A": [[-3.233, 11.199, 0.0], [-11.315, -2.8, 0.0], [0.0, 0.0, 27.951]], "symbols": ["W", "S", "Se", "W", "S", "Se", "W", "S", "Se", "W", "S", "Se", "W", "S", "Se", "W", "S", "Se", "W", "S", "Se", "W", "S", "Se", "W", "S", "Se", "W", "S", "Se", "W", "S", "Se", "W", "S", "Se", "W", "S", "Se", "W", "S", "Se", "W", "S", "Se", "Te", "Te", "Te", "Te", "Te", "Te", "Te", "Te", "Te", "Te", "Zr", "Zr", "Zr", "Zr", "Zr", "Zr", "Zr", "Zr", "Zr", "Zr", "Si", "Si", "Si", "Si", "Si", "Si", "Si", "Si", "Si", "Si", "Si", "Si", "Si", "Si", "Si", "Si", "Si", "Si", "Si", "Si", "Zr", "Zr", "Zr", "Zr", "Zr", "Zr", "Zr", "Zr", "Zr", "Zr", "Te", "Te", "Te", "Te", "Te", "Te", "Te", "Te", "Te", "Te"], "positions_A": [[-11.202, -0.036, 19.414], [-11.193, 1.834, 20.94], [-11.209, 1.829, 17.718], [-12.819, 2.764, 19.419], [-12.81, 4.634, 20.944], [-12.823, 4.624, 17.723], [-14.435, 5.564, 19.421], [-14.429, 7.434, 20.947], [-14.435, 7.423, 17.723], [-7.968, -0.032, 19.397], [-7.97, 1.833, 20.928], [-7.963, 1.835, 17.698], [-9.583, 2.768, 19.398], [-9.583, 4.633, 20.928], [-9.584, 4.634, 17.698], [-11.2, 5.567, 19.401], [-11.197, 7.433, 20.931], [-11.205, 7.434, 17.703], [-12.817, 8.365, 19.407], [-12.811, 10.233, 20.935], [-12.824, 10.232, 17.711], [-4.736, -0.031, 19.41], [-4.741, 1.834, 20.941], [-4.724, 1.84, 17.719], [-6.352, 2.768, 19.404], [-6.358, 4.633, 20.937], [-6.338, 4.639, 17.714], [-7.969, 5.568, 19.4], [-7.974, 7.432, 20.933], [-7.957, 7.437, 17.708], [-9.585, 8.368, 19.398], [-9.589, 10.232, 20.931], [-9.576, 10.236, 17.703], [-1.501, -0.034, 19.42], [-1.499, 1.834, 20.949], [-1.501, 1.827, 17.723], [-3.116, 2.768, 19.419], [-3.119, 4.634, 20.951], [-3.117, 4.632, 17.723], [-4.734, 5.569, 19.417], [-4.739, 7.434, 20.949], [-4.733, 7.437, 17.722], [-6.352, 8.369, 19.414], [-6.356, 10.234, 20.945], [-6.346, 10.24, 17.721], [-6.302, 9.232, 14.031], [-4.2, 6.156, 14.039], [-2.102, 3.083, 14.04], [-0.001, 0.007, 14.031], [-9.376, 7.276, 14.04], [-7.277, 4.194, 14.032], [-5.175, 1.112, 14.028], [-12.444, 5.327, 14.026], [-10.341, 2.243, 14.03], [-8.24, -0.841, 14.038], [-6.786, 6.713, 12.648], [-4.686, 3.636, 12.648], [-2.585, 0.558, 12.648], [-3.716, 8.678, 12.648], [-9.859, 4.759, 12.646], [-7.757, 1.675, 12.646], [-5.655, -1.408, 12.646], [-12.93, 2.799, 12.648], [-10.829, -0.278, 12.647], [-11.96, 7.842, 12.646], [-5.252, 7.699, 10.519], [-3.15, 4.62, 10.519], [-1.049, 1.54, 10.519], [-13.496, 6.86, 10.518], [-8.323, 5.739, 10.518], [-6.221, 2.659, 10.518], [-4.12, -0.421, 10.518], [-11.395, 3.78, 10.518], [-9.293, 0.7, 10.518], [-10.424, 8.819, 10.518], [-7.839, 8.257, 10.528], [-5.738, 5.178, 10.529], [-3.637, 2.099, 10.529], [-4.768, 10.219, 10.529], [-10.911, 6.3, 10.527], [-8.809, 3.219, 10.527], [-6.707, 0.138, 10.527], [-2.667, 7.139, 10.528], [-11.882, 1.26, 10.528], [-9.78, -1.82, 10.528], [-6.304, 9.24, 8.401], [-4.203, 6.16, 8.401], [-2.101, 3.08, 8.401], [0.0, 0.0, 8.401], [-9.376, 7.28, 8.401], [-7.274, 4.2, 8.401], [-5.173, 1.12, 8.401], [-12.447, 5.32, 8.401], [-10.346, 2.24, 8.401], [-8.244, -0.84, 8.401], [-6.789, 6.72, 7.0], [-4.688, 3.64, 7.0], [-2.586, 0.56, 7.0], [-3.718, 8.68, 7.0], [-9.861, 4.76, 7.0], [-7.759, 1.68, 7.0], [-5.658, -1.4, 7.0], [-12.932, 2.8, 7.0], [-10.83, -0.28, 7.0], [-11.962, 7.84, 7.0]]}, "structure_after_dft": {"cell_A": [[-3.233, 11.199, 0.0], [-11.315, -2.8, 0.0], [0.0, 0.0, 27.951]], "symbols": ["W", "S", "Se", "W", "S", "Se", "W", "S", "Se", "W", "S", "Se", "W", "S", "Se", "W", "S", "Se", "W", "S", "Se", "W", "S", "Se", "W", "S", "Se", "W", "S", "Se", "W", "S", "Se", "W", "S", "Se", "W", "S", "Se", "W", "S", "Se", "W", "S", "Se", "Te", "Te", "Te", "Te", "Te", "Te", "Te", "Te", "Te", "Te", "Zr", "Zr", "Zr", "Zr", "Zr", "Zr", "Zr", "Zr", "Zr", "Zr", "Si", "Si", "Si", "Si", "Si", "Si", "Si", "Si", "Si", "Si", "Si", "Si", "Si", "Si", "Si", "Si", "Si", "Si", "Si", "Si", "Zr", "Zr", "Zr", "Zr", "Zr", "Zr", "Zr", "Zr", "Zr", "Zr", "Te", "Te", "Te", "Te", "Te", "Te", "Te", "Te", "Te", "Te"], "positions_A": [[-11.198, -0.033, 19.378], [-11.185, 1.838, 20.903], [-11.214, 1.829, 17.679], [-12.816, 2.766, 19.386], [-12.803, 4.639, 20.909], [-12.826, 4.625, 17.687], [-14.431, 5.566, 19.389], [-14.423, 7.438, 20.913], [-14.436, 7.424, 17.688], [-7.965, -0.031, 19.347], [-7.967, 1.833, 20.88], [-7.964, 1.837, 17.644], [-9.581, 2.769, 19.351], [-9.578, 4.635, 20.881], [-9.586, 4.636, 17.646], [-11.197, 5.569, 19.358], [-11.19, 7.436, 20.886], [-11.207, 7.435, 17.653], [-12.814, 8.368, 19.367], [-12.803, 10.237, 20.894], [-12.829, 10.233, 17.665], [-4.735, -0.027, 19.367], [-4.742, 1.838, 20.9], [-4.72, 1.846, 17.677], [-6.35, 2.772, 19.359], [-6.358, 4.636, 20.893], [-6.333, 4.644, 17.668], [-7.965, 5.57, 19.351], [-7.974, 7.433, 20.886], [-7.951, 7.441, 17.656], [-9.581, 8.368, 19.347], [-9.588, 10.232, 20.881], [-9.574, 10.239, 17.648], [-1.497, -0.032, 19.387], [-1.496, 1.837, 20.915], [-1.499, 1.829, 17.686], [-3.113, 2.771, 19.383], [-3.119, 4.637, 20.915], [-3.114, 4.636, 17.683], [-4.731, 5.573, 19.379], [-4.74, 7.438, 20.912], [-4.73, 7.442, 17.682], [-6.35, 8.374, 19.373], [-6.358, 10.238, 20.907], [-6.342, 10.246, 17.681], [-6.301, 9.226, 14.056], [-4.201, 6.153, 14.067], [-2.104, 3.084, 14.067], [-0.004, 0.011, 14.056], [-9.379, 7.28, 14.062], [-7.28, 4.196, 14.053], [-5.174, 1.109, 14.049], [-12.446, 5.33, 14.049], [-10.34, 2.245, 14.053], [-8.241, -0.837, 14.062], [-6.789, 6.715, 12.685], [-4.688, 3.638, 12.686], [-2.586, 0.559, 12.687], [-3.718, 8.679, 12.687], [-9.861, 4.763, 12.683], [-7.759, 1.677, 12.683], [-5.657, -1.406, 12.684], [-12.932, 2.801, 12.686], [-10.831, -0.275, 12.685], [-11.963, 7.846, 12.684], [-5.253, 7.698, 10.551], [-3.152, 4.62, 10.551], [-1.052, 1.541, 10.551], [-13.499, 6.861, 10.55], [-8.326, 5.74, 10.549], [-6.224, 2.659, 10.549], [-4.121, -0.422, 10.55], [-11.396, 3.781, 10.55], [-9.294, 0.7, 10.549], [-10.426, 8.82, 10.549], [-7.839, 8.258, 10.563], [-5.738, 5.178, 10.564], [-3.636, 2.099, 10.564], [-4.769, 10.219, 10.564], [-10.912, 6.301, 10.563], [-8.81, 3.22, 10.562], [-6.708, 0.139, 10.562], [-2.668, 7.14, 10.564], [-11.882, 1.261, 10.564], [-9.781, -1.818, 10.563], [-6.304, 9.24, 8.427], [-4.203, 6.16, 8.427], [-2.101, 3.08, 8.427], [0.0, 0.0, 8.427], [-9.376, 7.28, 8.427], [-7.274, 4.2, 8.427], [-5.173, 1.12, 8.427], [-12.447, 5.32, 8.427], [-10.346, 2.24, 8.427], [-8.244, -0.84, 8.427], [-6.789, 6.72, 7.052], [-4.688, 3.64, 7.052], [-2.586, 0.56, 7.052], [-3.718, 8.68, 7.052], [-9.861, 4.76, 7.052], [-7.759, 1.68, 7.052], [-5.658, -1.4, 7.052], [-12.932, 2.8, 7.052], [-10.83, -0.28, 7.052], [-11.962, 7.84, 7.052]]}}], "notes_on_the_results": {"notes": ["the sheet is polar, so its ionisation energy and affinity are those of the side that faces the contact; on the free sheet's far side the vacuum level differs from that side's by +0.71 eV, in r²SCAN"]}, "run_times": ["starting structure from the learned potential PET-MAD (105 atoms): 36 s on 16 vCPUs (AMD EPYC).", "r²SCAN+rVV10 relaxation in our DFT code (105 atoms): 380 s on 60 vCPUs (AMD EPYC).", "r²SCAN+rVV10 single point in our DFT code (105 atoms): 460 s on 60 vCPUs (AMD EPYC).", "r²SCAN+rVV10 single points on the whole and its two parts in our DFT code (105 atoms): 338 s on 60 vCPUs (AMD EPYC)."]}